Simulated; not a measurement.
{"formula": "C20H12N2O8", "space_group": "P-1", "property": "band gap", "method": {"name": "HSE06, without phonons or spin–orbit coupling, but for the values that name the coupling", "program": "dft", "known_error": ""}, "notes": ["Coordinates of k are in the reciprocal axes of the conventional cell."], "structure": {"cell": {"a": 3.637, "b": 9.936, "c": 12.37, "alpha": 67.54, "beta": 83.63, "gamma": 84.48}, "sites": [["C", "2i", 0.0184, 0.2378, 0.2673], ["C", "2i", 0.0351, 0.6615, 0.3217], ["C", "2i", 0.0471, 0.025, 0.448], ["C", "2i", 0.1078, 0.7325, 0.1909], ["C", "2i", 0.1129, 0.3028, 0.1491], ["C", "2i", 0.1418, 0.092, 0.3265], ["C", "2i", 0.2762, 0.5383, 0.3192], ["C", "2i", 0.3582, 0.6037, 0.1944], ["C", "2i", 0.3534, 0.0165, 0.2631], ["C", "2i", 0.4365, 0.088, 0.1442], ["H", "2i", 0.0283, 0.4147, 0.0987], ["H", "2i", 0.1494, 0.702, 0.6864], ["H", "2i", 0.2712, 0.3842, 0.4787], ["H", "2i", 0.397, 0.9628, 0.9096], ["H", "2i", 0.3882, 0.2889, 0.0018], ["H", "2i", 0.4568, 0.9045, 0.3067], ["O", "2i", 0.006, 0.8453, 0.1131], ["O", "2i", 0.1554, 0.3013, 0.6031], ["O", "2i", 0.3968, 0.4142, 0.3945], ["O", "2i", 0.4434, 0.4303, 0.8813], ["N", "2i", 0.3168, 0.2277, 0.0914]], "relaxed_in": "r²SCAN+rVV10", "starting_structure": "a measured one from the Crystallography Open Database"}, "values": {"band_gap_eV": 2.13, "gap_type": "direct", "valence_top_at": "zone-boundary point k = (0.5, 0, 0.5)", "conduction_bottom_at": "zone-boundary point k = (0.5, 0, 0.5)", "least_direct_gap_eV": 2.13, "band_gap_with_spin_orbit_eV": 2.13}, "ground_state": {"method": "r²SCAN+rVV10", "program": "dft", "energy_above_hull_meV_per_atom": 343, "band_gap_eV": 1.03, "magnetic_order": "none"}, "notes_on_the_results": {"notes": ["Spin–orbit coupling doesn't change the gap in r²SCAN on this structure, and so is taken not to change HSE06's.", "The remaining notes are on the crystal's structure and ground state.", "Its volume ends 6% smaller than in the measured structure from which it began. The calculation leaves out thermal and zero-point expansion."]}, "run_times": {"this_property": ["HSE06 single point with band energies (42 atoms, 48 k-points, bands at 5 k-points): 49 s on 32 vCPUs (AMD EPYC).", "r²SCAN single point, 2 runs (42 atoms): 8 s (32 k-points) and 16 s (108 k-points) on 16 vCPUs (AMD EPYC).", "r²SCAN single point with band energies, 2 runs (42 atoms, 32 k-points): 11 s (bands at 38 k-points) and 19 s (bands at 106 k-points) on 16 vCPUs (AMD EPYC).", "r²SCAN+SOC single point with band energies (42 atoms, 32 k-points, with a search for the band edges over many further k-points): 27 s on 16 vCPUs (AMD EPYC).", "Together these used 48 vCPU-minutes.", "Of these, the runs added for a study of the band edges with spin–orbit coupling (methods run: r²SCAN, r²SCAN+SOC) used 22 vCPU-minutes.", "A calculation may also rest on runs that weren't added for it."]}}